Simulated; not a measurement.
{"formula": "Nb2CS2", "space_group": "R-3m", "property": "relaxed structure and formation energy", "method": {"name": "r²SCAN+rVV10", "program": "dft", "known_error": "On layered crystals in our tests, it missed measured formation enthalpies by 0.08 eV per atom and volumes by 1.9% on average. Its competing phases and elements may have used any of our builds. Put on one zero, their energies agreed within 0.13 meV per atom in nine of ten, but about one magnetic run in fifty ended in another state."}, "notes": ["A learned potential took the relaxation's first steps, and DFT finished it. No distortion of lower symmetry was looked for, except any that an order of spins or orbitals brings, so the crystal may be unstable against one.", "The hull is built from a list of measured and predicted phases of these elements, in the same method. Most of those were relaxed by a learned potential and then loosely by DFT, which in a few left the potential's cell as it was.", "In our tests the cohesive energies of 22 transition metals missed by 0.4 eV per atom on average, and a compound carries its elements' errors in proportion.", "The states at the Fermi level are averaged over about 0.1 eV.", "The formation energy is relative to bcc Nb, graphite and orthorhombic S₈."], "structure": {"cell": {"a": 3.283, "c": 25.682}, "sites": [["Nb", "6c", 0, 0, 0.3797], ["C", "3a", 0, 0, 0], ["S", "6c", 0, 0, 0.2241]], "relaxed_in": "r²SCAN+rVV10", "before_relaxation": {"source": "a calculated one from the Materials Project", "space_group": "R-3m", "cell": {"a": 3.305, "c": 26.681}, "sites": [["Nb", "6c", 0, 0, 0.3783], ["C", "3a", 0, 0, 0], ["S", "6c", 0, 0, 0.2277]]}}, "values": {"formation_energy_eV_per_atom": -1.05, "energy_above_hull_meV_per_atom": 36, "cohesive_energy_eV_per_atom": 6.53, "band_gap_eV": 0.0, "states_at_fermi_level_per_eV_per_atom": 0.31, "unenhanced_sommerfeld_coefficient_mJ_per_K2_per_mol_of_atoms": 0.73, "density_g_per_cm3": 5.44, "volume_Å3_per_atom": 15.99, "magnetic_order": "none", "dimensions_of_bonding": 2, "is_polar": false, "nearest_neighbours_Å": {"Nb–C": 2.24, "Nb–S": 2.49}, "neighbours": {"Nb": "3 C at 2.24 Å and 3 S at 2.49 Å [NbC₃S₃ octahedron, angles 82 to 94°]", "C": "6 Nb at 2.24 Å", "S": "3 Nb at 2.49 Å"}, "shortest_distances_of_other_pairs_Å": {"Nb–Nb": 3.04}, "lowest_mixture_of_other_formulas": [{"formula": "Nb2S3", "space_group": "P6_322", "share_of_atoms": 0.667, "formation_energy_eV_per_atom": -1.361, "structure_is_from": "our own calculations"}, {"formula": "NbC", "space_group": "Fm-3m", "share_of_atoms": 0.267, "formation_energy_eV_per_atom": -0.667, "structure_is_from": "the Materials Project"}, {"formula": "C", "share_of_atoms": 0.067}], "energy_above_that_mixture_meV_per_atom": 36}, "measured": ["Measured on Nb2CS2 (MXene): band gap 0 eV (a metal, no gap).", "Measured: volume 15.76 Å³/atom (diffraction)."], "notes_on_the_results": {"notes": ["Through its 3 C and 3 S, Nb shares edges with 9 Nb, and corners with 3 Nb (Nb–C–Nb 180°).", "The strongest bonds, judged by their lengths, form layers, and the shortest contact between those is S–S at 3.51 Å.", "Another structure of this formula, a measured one (COD 1532142) in space group P-3m1, is level with the crystal, and has nearly the same volume.", "No lower state came from starting with parallel spins."]}, "run_times": {"relaxation_and_ground_state": ["r²SCAN+rVV10 single point, 4 runs (5 atoms): from 6 s (98 k-points, spin-polarised) to 7 s (432 k-points, spin-polarised, light settings) on 4 vCPUs (AMD EPYC), summing to 25 s.", "r²SCAN+rVV10 relaxation (5 atoms, 578 k-points, 8 steps): 15 s on 4 vCPUs (AMD EPYC).", "r²SCAN+rVV10 relaxation (5 atoms, 1,250 k-points, 5 steps): 9 s on 16 vCPUs (AMD EPYC).", "r²SCAN+rVV10 single point with band energies (5 atoms, 675 k-points, bands at 276 k-points): 10 s on 4 vCPUs (AMD EPYC).", "Together these used 5.7 vCPU-minutes."]}}